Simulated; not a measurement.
{"material": "amorphous SiO₂/largely crystalline HfO₂ with an oxide layer of 50% Li and 50% Sr", "family": "dipole layers between amorphous silica and largely crystalline hafnia", "design": {"dopant": "Sr", "codopant": "Li", "share": 50}, "added_cations_1e14_per_cm2": {"Li": 3.63, "Sr": 3.63}, "method": "Learned potentials made this structure. NEP89 quenched the two films, and PET-MAD relaxed them, and then, with every mass set to 25 u, melted the middle of the stack at 5000 K, held it at 3200 K for 4.5 ps, cooled it to 1400 K in 9 ps and then to 100 K, and relaxed it. r²SCAN at 500 eV (PAW, Γ point, dipole correction) then relaxed it for up to 12 steps, towards 0.12 eV/Å. Atoms tagged 0 stayed where the potentials put them, and those tagged 2 moved as one body. The undoped stacks' and crystalline oxides' values were calculated beforehand in the DFT code, with the same PAW files. A threshold shift is the vacuum step of a blank, which is the same stack with a layer of HfO₂, less this stack's.", "check_against_measurements": "This method missed its check: for six elements, differences between mean shifts were 0.32 V off, where 0.25 was allowed and predicting no change gives 0.44. That supports a large change's direction, and not its size. The other quantities are unchecked. No measured shift was compared for Li. Measured with Sr alone, in other stacks: the most negative of five caps of unknown dose (Kirsch et al., Applied Physics Letters, 2008), whose shifts were 0.25 to 0.6 V in size (Sivasubramani et al., VLSI Symposium 2007).", "limits": "There is no silicon channel, gate metal or fixed charge, and the layer was put at the interface by hand. The potentials have no explicit long-range electrostatics. PET-MAD's energies favour large dipoles more than r²SCAN's do, so it probably exaggerates differences between layers. The slab's free faces can set its gap. The melt's height is fixed by an assumed volume for each oxide, which the added thickness mostly repeats.", "note": "This is one small glass. Its step scatters from glass to glass by 0.6 to 1.2 V, depending on the layer, so only the mean of many is a prediction. A state's shares are as the DFT code divides it among the atoms, and another division would give other shares.", "zero_of_the_shifts": "The blank only adds HfO₂ to HfO₂, which should shift nothing, yet its vacuum step lies 0.26 ± 0.05 V from that of the stack with no layer, for an unknown cause. So the zero of these shifts is unsure by about that much, and those from the blank were mostly more negative than the measured ones.", "threshold_shift_of_all_cells_V": {"mean": -0.884, "standard_error": 0.082, "cells": 128, "mean_from_the_stack_with_no_layer": -0.619}, "r2SCAN": {"vacuum_step_hafnia_less_silica_eV": 0.091, "slab_gap_eV": 3.846, "highest_filled_state_shares": {"Si": 0.0, "O": 0.95, "Hf": 0.05, "Li": 0.0, "Sr": 0.0}, "lowest_empty_state_shares": {"Si": 0.29, "O": 0.65, "Hf": 0.0, "Li": 0.03, "Sr": 0.03}, "threshold_shift_V": -1.875, "largest_force_left_eV_per_angstrom": 0.111, "dopants": {"Li": {"effective_coordination_number": 2.52, "oxygen_bond_angstrom": 1.936, "share_of_its_oxygens_on_Si": 0.58, "share_of_its_oxygens_on_Hf": 0.42}, "Sr": {"effective_coordination_number": 5.72, "oxygen_bond_angstrom": 2.591, "share_of_its_oxygens_on_Si": 0.74, "share_of_its_oxygens_on_Hf": 0.53}}, "Si_O_Si_bridges": 40, "oxygens_on_one_Si": 15, "O_O_bonds": 0}, "structure_from_the_learned_potentials": {"cell_angstrom": [10.5, 10.5, 28.0], "elements": "Si Si Si O O Si O Si O O O O O Si O Si O Si O O O Si O O Si O O O O O Si Si Si O Si Si O Si O O O O Si O Si O O O O O Si Si O O O Si Si O O O Si O O Si O O O O O O O O O O Hf O Hf Hf Hf O O Hf O O O O O O Hf Hf O Hf Hf O O Hf Hf O O Hf Hf Hf O O O Hf O Hf O Hf Hf O O O O O Hf O O Hf O O O O O O O O O O Hf O O O O O Hf O O Hf O O O Hf O Li O Sr Li Sr Sr O O Sr O O Li Li", "tags": "01111111100001010101110111110010001100111110011111000000000100001001011121112222112112211221212212122121211122121112112211112121121122212122222111111111111111", "positions_angstrom": [[6.223, 4.49, 6.443], [6.467, 4.594, 9.512], [8.446, 2.513, 10.775], [3.367, 3.247, 11.342], [7.612, 9.272, 15.615], [1.221, 5.699, 10.789], [0.965, 4.868, 9.426], [0.751, 5.1, 13.781], [9.688, 5.076, 14.191], [4.187, 0.811, 5.792], [7.568, 8.087, 5.894], [6.368, 3.982, 7.971], [7.666, 4.291, 5.695], [3.603, 7.522, 11.421], [9.73, 7.758, 7.375], [6.044, 3.288, 15.541], [4.166, 2.169, 7.987], [5.363, 0.932, 14.092], [9.373, 4.705, 7.63], [9.016, 2.361, 12.238], [2.414, 1.0, 12.257], [3.694, 1.678, 11.653], [4.89, 8.663, 6.248], [1.408, 6.458, 14.333], [6.33, 8.716, 14.812], [7.228, 3.628, 10.575], [6.77, 9.14, 10.413], [5.989, 9.973, 13.716], [3.679, 10.112, 8.086], [10.27, 10.38, 7.103], [7.316, 10.343, 9.347], [9.988, 9.17, 8.117], [6.169, 7.696, 6.703], [6.127, 0.39, 8.268], [6.382, 7.588, 9.879], [4.152, 4.652, 11.353], [9.416, 6.224, 5.346], [9.2, 7.764, 5.841], [9.593, 3.078, 9.758], [2.928, 5.921, 11.056], [0.768, 4.944, 12.106], [0.629, 7.176, 10.615], [1.181, 8.721, 10.341], [8.571, 9.499, 8.794], [10.389, 3.931, 8.642], [5.068, 7.398, 10.768], [7.81, 1.104, 10.2], [4.919, 4.712, 9.931], [4.922, 5.103, 12.637], [5.021, 8.667, 15.793], [9.216, 4.729, 5.999], [3.746, 9.859, 6.466], [6.428, 7.874, 8.327], [5.076, 3.48, 5.838], [2.205, 9.547, 5.926], [0.645, 10.102, 5.77], [0.906, 2.618, 6.1], [0.977, 9.071, 8.737], [0.717, 1.18, 5.298], [7.118, 6.106, 9.949], [3.995, 2.358, 6.366], [5.842, 6.102, 6.405], [2.51, 2.918, 5.974], [4.596, 0.791, 8.749], [4.362, 0.919, 10.329], [0.59, 2.769, 7.72], [10.373, 3.712, 5.424], [2.801, 8.537, 10.473], [10.183, 8.895, 5.075], [6.517, 7.369, 13.999], [4.982, 1.568, 12.648], [3.56, 7.924, 12.929], [9.641, 4.606, 21.103], [1.089, 0.993, 15.055], [7.866, 4.67, 17.521], [2.222, 3.331, 17.048], [0.892, 0.471, 21.396], [6.14, 8.379, 22.493], [2.636, 3.133, 22.495], [6.14, 9.853, 21.104], [0.864, 3.32, 19.126], [9.606, 2.176, 18.798], [6.14, 1.881, 20.91], [0.887, 0.75, 19.222], [7.73, 8.428, 18.63], [4.388, 1.836, 22.868], [0.89, 1.841, 22.868], [4.334, 0.656, 19.214], [6.074, 1.937, 18.797], [9.64, 3.135, 22.496], [2.642, 9.856, 21.11], [9.652, 7.403, 18.744], [6.137, 3.132, 22.495], [9.652, 6.037, 17.21], [0.89, 7.089, 22.869], [9.643, 8.384, 22.497], [4.268, 9.985, 17.22], [2.641, 1.883, 20.91], [0.944, 8.53, 19.039], [4.39, 0.469, 21.395], [4.388, 5.718, 21.389], [8.054, 10.004, 17.415], [6.143, 7.13, 20.906], [4.335, 6.067, 19.318], [7.886, 1.836, 22.867], [0.898, 10.018, 17.608], [7.872, 3.278, 19.021], [2.692, 2.194, 18.821], [7.891, 7.086, 22.862], [0.89, 5.722, 21.393], [6.078, 7.123, 18.812], [0.886, 4.283, 22.922], [4.416, 3.168, 18.837], [2.689, 0.89, 17.223], [4.482, 3.604, 15.305], [4.389, 4.277, 22.916], [0.856, 4.74, 17.665], [0.833, 6.02, 19.253], [9.646, 1.885, 20.912], [2.641, 8.382, 22.495], [2.49, 5.994, 17.252], [2.48, 8.85, 17.033], [6.133, 0.386, 17.354], [9.819, 8.797, 17.18], [7.888, 4.279, 22.918], [7.956, 5.962, 19.229], [9.643, 9.856, 21.109], [7.937, 0.722, 19.232], [9.656, 3.53, 17.137], [6.139, 4.603, 21.103], [2.678, 7.36, 18.683], [6.178, 5.855, 17.31], [4.392, 7.084, 22.862], [2.639, 7.133, 20.908], [9.651, 7.135, 20.909], [9.628, 0.836, 17.228], [7.889, 5.718, 21.391], [4.536, 8.462, 18.537], [2.637, 4.605, 21.107], [7.89, 0.468, 21.395], [4.392, 9.526, 22.92], [7.889, 9.528, 22.921], [0.892, 9.531, 22.925], [2.542, 2.273, 15.396], [0.541, 9.697, 11.4], [10.053, 6.645, 15.409], [7.248, 4.336, 15.236], [9.51, 2.528, 14.725], [4.387, 4.784, 17.894], [7.431, 5.395, 13.1], [1.874, 9.589, 13.682], [4.053, 0.757, 15.035], [1.48, 3.734, 14.371], [3.955, 6.286, 14.856], [6.49, 1.9, 14.739], [6.428, 3.063, 17.107], [0.608, 1.059, 11.629], [5.758, 9.681, 11.918]]}, "structure_after_r2SCAN": {"cell_angstrom": [10.5, 10.5, 28.0], "elements": "Si Si Si O O Si O Si O O O O O Si O Si O Si O O O Si O O Si O O O O O Si Si Si O Si Si O Si O O O O Si O Si O O O O O Si Si O O O Si Si O O O Si O O Si O O O O O O O O O O Hf O Hf Hf Hf O O Hf O O O O O O Hf Hf O Hf Hf O O Hf Hf O O Hf Hf Hf O O O Hf O Hf O Hf Hf O O O O O Hf O O Hf O O O O O O O O O O Hf O O O O O Hf O O Hf O O O Hf O Li O Sr Li Sr Sr O O Sr O O Li Li", "tags": "01111111100001010101110111110010001100111110011111000000000100001001011121112222112112211221212212122121211122121112112211112121121122212122222111111111111111", "positions_angstrom": [[6.223, 4.49, 6.443], [6.431, 4.582, 9.515], [8.427, 2.505, 10.745], [3.199, 3.213, 11.146], [7.278, 9.295, 15.408], [1.147, 5.695, 10.724], [0.976, 4.892, 9.339], [0.51, 4.988, 13.642], [9.442, 5.004, 14.035], [4.187, 0.811, 5.792], [7.568, 8.087, 5.894], [6.368, 3.982, 7.971], [7.666, 4.291, 5.695], [3.526, 7.459, 11.395], [9.73, 7.758, 7.375], [5.716, 3.196, 15.39], [4.166, 2.169, 7.987], [5.07, 0.871, 13.984], [9.373, 4.705, 7.63], [9.004, 2.261, 12.187], [2.264, 0.972, 12.181], [3.528, 1.668, 11.574], [4.89, 8.663, 6.248], [1.2, 6.318, 14.219], [6.007, 8.674, 14.641], [7.196, 3.619, 10.576], [6.745, 9.136, 10.4], [5.633, 9.912, 13.526], [3.679, 10.112, 8.086], [10.27, 10.38, 7.103], [7.31, 10.332, 9.34], [9.988, 9.17, 8.117], [6.169, 7.696, 6.703], [6.127, 0.39, 8.268], [6.341, 7.589, 9.88], [4.024, 4.589, 11.256], [9.416, 6.224, 5.346], [9.2, 7.764, 5.841], [9.565, 3.111, 9.746], [2.85, 5.891, 10.966], [0.602, 4.897, 11.967], [0.566, 7.171, 10.563], [1.131, 8.717, 10.344], [8.571, 9.499, 8.794], [10.389, 3.931, 8.642], [5.004, 7.422, 10.742], [7.797, 1.117, 10.142], [4.872, 4.692, 9.88], [4.748, 5.016, 12.568], [4.715, 8.601, 15.643], [9.216, 4.729, 5.999], [3.746, 9.859, 6.466], [6.428, 7.874, 8.327], [5.076, 3.48, 5.838], [2.205, 9.547, 5.926], [0.645, 10.102, 5.77], [0.906, 2.618, 6.1], [0.977, 9.071, 8.737], [0.717, 1.18, 5.298], [7.057, 6.097, 9.959], [3.995, 2.358, 6.366], [5.842, 6.102, 6.405], [2.51, 2.918, 5.974], [4.596, 0.791, 8.749], [4.305, 0.872, 10.319], [0.59, 2.769, 7.72], [10.373, 3.712, 5.424], [2.746, 8.525, 10.484], [10.183, 8.895, 5.075], [6.254, 7.327, 13.848], [4.78, 1.67, 12.605], [3.412, 7.788, 12.911], [9.232, 4.547, 20.915], [0.778, 0.869, 14.88], [7.478, 4.624, 17.355], [1.806, 3.249, 16.855], [0.483, 0.412, 21.208], [5.732, 8.32, 22.305], [2.228, 3.074, 22.307], [5.732, 9.794, 20.916], [0.472, 3.27, 18.96], [9.21, 2.124, 18.623], [5.731, 1.822, 20.722], [0.488, 0.691, 19.022], [7.318, 8.368, 18.416], [3.98, 1.777, 22.68], [0.482, 1.782, 22.68], [3.937, 0.585, 19.028], [5.677, 1.882, 18.625], [9.231, 3.076, 22.308], [2.233, 9.797, 20.922], [9.251, 7.351, 18.556], [5.728, 3.072, 22.307], [9.268, 5.991, 17.022], [0.482, 7.03, 22.681], [9.235, 8.325, 22.309], [3.901, 9.923, 17.075], [2.232, 1.824, 20.722], [0.555, 8.475, 18.836], [3.981, 0.41, 21.207], [3.979, 5.659, 21.201], [7.669, 9.962, 17.238], [5.735, 7.07, 20.718], [3.937, 6.006, 19.134], [7.477, 1.777, 22.679], [0.512, 9.957, 17.413], [7.486, 3.23, 18.858], [2.288, 2.132, 18.644], [7.482, 7.027, 22.674], [0.481, 5.664, 21.205], [5.677, 7.059, 18.625], [0.478, 4.224, 22.734], [4.008, 3.098, 18.662], [2.331, 0.826, 17.044], [4.146, 3.449, 15.123], [3.98, 4.218, 22.728], [0.466, 4.68, 17.504], [0.43, 5.971, 19.067], [9.238, 1.826, 20.724], [2.232, 8.323, 22.307], [2.12, 5.907, 17.094], [2.099, 8.786, 16.822], [5.743, 0.341, 17.183], [9.42, 8.752, 17.012], [7.48, 4.22, 22.73], [7.547, 5.91, 19.031], [9.234, 9.797, 20.921], [7.55, 0.668, 19.04], [9.263, 3.481, 16.977], [5.731, 4.544, 20.915], [2.284, 7.291, 18.504], [5.757, 5.799, 17.103], [3.983, 7.025, 22.674], [2.23, 7.074, 20.72], [9.242, 7.076, 20.721], [9.236, 0.798, 17.02], [7.48, 5.659, 21.203], [4.136, 8.394, 18.359], [2.228, 4.546, 20.919], [7.481, 0.409, 21.208], [3.984, 9.467, 22.732], [7.48, 9.469, 22.733], [0.484, 9.472, 22.737], [2.224, 2.173, 15.238], [0.439, 9.652, 11.4], [9.788, 6.552, 15.243], [6.9, 4.257, 15.075], [9.211, 2.39, 14.672], [3.978, 4.726, 17.748], [7.215, 5.373, 13.006], [1.78, 9.484, 13.677], [3.726, 0.644, 14.867], [1.181, 3.583, 14.169], [3.754, 6.173, 14.818], [6.213, 1.769, 14.696], [6.032, 3.038, 16.969], [0.373, 1.016, 11.812], [5.494, 9.624, 11.748]]}, "run_times": ["melt and quench of 2 cells with the learned potential PET-MAD, 64 runs (158 atoms): 2,682 to 5,552 s each on 4 vCPUs (AMD EPYC, Intel Xeon).", "r²SCAN relaxation, 128 runs (158 atoms): 75 to 1,528 s each on 16 vCPUs (AMD EPYC, Intel Xeon).", "HSE06 single point, 4 runs (158 atoms): 374 to 922 s each on 16 vCPUs (AMD EPYC, Intel Xeon)."]}